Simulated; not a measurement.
{"formula": "Ag8SnTe6", "space_group": "Pmn2_1", "property": "Mössbauer parameters", "of": {"nucleus": "119Sn"}, "method": {"name": "r²SCAN+rVV10", "program": "dft", "known_error": "In our tests its isomer shifts missed 27 measured ones by 0.12 mm/s on average, and its splittings were typically a quarter off, and too large for tin(II)."}, "notes": ["The parameters are for atoms at rest. Velocities are for the γ ray of 23.87 keV. The splitting has the sign of eQVzz, for the excited level's tabulated quadrupole moment Q of −132 mb (Stone, IAEA, INDC(NDS)-0833, 2021).", "The isomer shift is against CaSnO₃ or SnO₂, from the density at the nucleus by a straight line that is fitted to the measured shifts of 27 sites. How well it ranks similar crystals hasn't been tested.", "Spin–orbit coupling is left out, which can move the gradients at and beside Sn and Te. In our tests it moved some heavy elements' by next to nothing, and Bi's in Bi₂Se₃ by over half.", "The remaining notes are on the crystal's structure and ground state.", "r²SCAN+rVV10 puts Cu's and Ag's filled d levels too high, so such a compound's gap is typically 0.6 to 1.1 eV too narrow, and can close."], "caution": "The crystal's structure or ground state is in some doubt; see the notes after the results.", "values": {"sites": {"Sn": {"isomer_shift_mm_per_s": 1.84, "quadrupole_splitting_mm_per_s": -0.25, "Vzz_1e21_V_per_m2": 2.98, "asymmetry": 0.15, "Vzz_axis": "at 86° to its shortest bond (to Te)"}}}, "structure": {"cell": {"a": 8.429, "b": 8.226, "c": 11.625}, "sites": [["Ag", "2a", 0, 0.1228, 0], ["Ag", "2a", 0, 0.1873, 0.415], ["Ag", "4b", 0.1761, 1.0185, 0.2114], ["Ag", "4b", 0.2282, 0.6159, 0.8336], ["Ag", "4b", 0.2418, 0.6898, 0.0857], ["Sn", "2a", 0, 0.7448, 0.4782], ["Te", "2a", 0, 0.0131, 0.6145], ["Te", "2a", 0, 0.3163, 0.1982], ["Te", "2a", 0, 0.5027, 0.6365], ["Te", "2a", 0, 0.7951, 0.9536], ["Te", "4b", 0.2362, 0.257, 0.8464]], "relaxed_in": "r²SCAN+rVV10", "starting_structure": "a calculated one from the Alexandria database"}, "ground_state": {"method": "r²SCAN+rVV10", "program": "dft", "energy_above_hull_meV_per_atom": 44, "magnetic_order": "none"}, "notes_on_the_results": {"notes": ["By Löwdin's projections, Sn's valence shell holds 1.35 s and 2.34 p electrons, of which the p orbital along the axis of Vzz holds 0.78 electrons, and the two across it 0.78 each on average. These counts move charge from anions to cations, so they compare only between sites with like neighbours, and to about 0.03 electron. In our tests an imbalance of under 0.2 electron followed the gradient poorly. In a few test crystals an s electron was worth about +3.6 mm/s of shift, and a p electron −0.4.", "The remaining notes are on the crystal's structure and ground state.", "The crystal's relaxation moved far from the starting structure.", "The ground state's band edges weren't searched for again with spin–orbit coupling, so its gap with that may be too wide."]}, "run_times": {"this_property": ["r²SCAN+rVV10 single point with electric field gradients (30 atoms, 72 k-points): 90 s on 16 vCPUs (Intel Xeon).", "r²SCAN+rVV10 single point (30 atoms, 72 k-points): 2.5 min on 16 vCPUs (Intel Xeon).", "Together these used 65 vCPU-minutes."]}}